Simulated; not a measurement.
{"property": "capture of carriers at a defect's level", "host": "diamond", "formula": "C", "space_group": "Fd-3m", "defect": "Sn on a site of C next to an interstitial C", "symbol": "Sn_C–C_i", "level": "(-1/-2)", "series": ["Capture at the levels of Sn_C–C_i in diamond", "Capture at the (-1/-2) level of Sn_C in diamond, alone and with a neighbouring defect", "Capture at the (-1/-2) level of C_i in diamond, alone and with a neighbouring defect"], "method": "Every value is calculated by DFT, and not measured, in our plane-wave PAW DFT code. Each is under its method's name: the screened hybrid HSE06; DD-r²SCAN, which is r²SCAN with a share of 1/ε∞ = 0.173 of unscreened exact exchange; the middle-range hybrid HISS; or plain r²SCAN, whose gap is too narrow. The cell has 216 sites, on r²SCAN's lattice, with a shifted 2×2×2 k-mesh and smooth cutoffs centred on 390 eV (HSE06, DD-r²SCAN, HISS and r²SCAN). Each charge's start came from a search of many sites, shapes and spins in r²SCAN and HSE06, on an earlier build, or from further HSE06 relaxations that bettered it. HSE06 relaxed those starts. To find two states that a downhill path joins, one charge's structure is then given the other charge and relaxed. Each method relaxed both states at those spins, and followed each along the line through the minima, with closed shells kept unpolarised. Lower electronic states were searched for at both minima's structures, and not at the other points. The points take a looser SCF tolerance than the default, which moved a test's energy by under 0.2 meV. Where the carrier leaves its orbital on the defect, the difference of the two curves is extended as a straight line. Levels have Kumagai and Oba's correction (Phys. Rev. B 89, 195205), and count from that method's own band edges. Cross-sections follow Alkauskas, Yan and Van de Walle (Phys. Rev. B 90, 075202), on each method's anharmonic curves. All take HSE06's electron–phonon coupling with the bands within 26 meV of the edge, uncorrected for the cell's charge, and a point charge's Sommerfeld factor at HSE06's harmonic mean mass. That analysis is by our own code. There is no spin–orbit coupling, dispersion term, vibrational entropy or narrowing of the gap by vibrations.", "lab_check": {"result": "This kind missed most of the marks that were set before it was compared with measurements. Only its levels passed. The figures are HSE06's, mostly for Si, Ge and GaN, and no gate oxide or silicon nitride was checked.", "levels": "Passed in HSE06 and DD-r²SCAN, and missed in the other two. 55 of 57 were found, and missed by 0.13 eV on average (10% of the gap), and by up to 0.67. DD-r²SCAN's missed by 0.13, HISS's by 0.18 and r²SCAN's by 0.28. Differences within a host missed by 0.14 eV, which is 90% of their mean size, though those over 0.2 eV had the right sign in 93% of pairs. The only three in oxides (Ga₂O₃ and ZnO) were all about 0.4 eV too shallow (34 to 71% of their depth). HSE06's gaps of GaN and AlN are 8% too narrow, and the other hybrids' 5 to 16% too wide. Oxides' gaps may be further off.", "relaxation_energies": "Missed. 20 were too large by 0.17 eV on average (53% of the measured mean), as an offset and not a factor, and the other hybrids' were larger still. In GaN about 0.07 eV of that comes from how the measured ones are defined. Changes within a host were good to 28%, and those over 0.1 eV had the right sign in 96% of pairs. Ten phonon energies were 37% too low, largely as they leave out the ions beyond the cell.", "light": "Missed. All 16 energies were too low, by 0.45 eV on average (17%; DD-r²SCAN's missed by 12% and HISS's by 11%) and by up to 1.3 in ZnO, though changes over 0.2 eV within a host all had the right sign. Ten widths in GaN were within 11% on average, but their order was unreliable.", "cross_sections": "Missed badly. 30 of 44 got a value. The 16 that release under three times their relaxation energy were off by a median factor of 10, and by up to 10⁵. The other 14 were off by a median factor of about 6,000, and by up to 10¹⁰ or more, nearly all too low, as were all 7 at attractive centres.", "barriers": "Missed. The cross-sections' own had a value for only 11, which missed by 0.02 eV on average, or as much as their size. Of the 16 classical barriers on the curves, 8 were under 0.1 eV, and the rest were 0.12 to 2.3 eV. So a high barrier or a small cross-section here doesn't show that the real capture is slow."}, "known_error": "A random sample, of 69 levels of 25 defects, was repeated in HSE06 in a cell about twice as large, at one k-point. In gaps over 2 eV the levels moved by 0.3% of the gap on average, the relaxation energies by 1.5% of their mean and the barriers by 5% of theirs. In narrower gaps those were 1.3%, 7% and 27%, the last mostly in a few cases. Cross-sections typically moved under twofold, but at worst by over 10⁵ (in Ge). By the later, fuller set of those repeats, about one in nine distances between the minima, and one in seven Huang–Rhys factors, moved by 10% or more. Searching 26 crossings in all coordinates changed their barriers by about 20% of their mean, and lowered 5 by over 0.1 eV. In a small cell, VASP's HSE06 repeated 172 sums of the two relaxation energies to 0.3% of their mean in the wider gaps, and to 0.5% in the narrower. In one more it ended in another electronic state, and was 55% higher. A barrier that rests on an extended curve is rough. Searching 61 defects again, with three times the random moves, found a lower state at 7 of their 183 stable charges (4%).", "definitions": "Q is the mass-weighted distance along the straight line from the higher charge's minimum (x = 0) to the lower's (x = 1). A charge's relaxation energy is its energy at the other's structure above its own minimum. Its phonon energy is from the cell's curvature along Q about that minimum, and its Huang–Rhys factor counts the phonons in its relaxation. A barrier on the curves is the least classical energy at which the two states meet, with the carrier at its band's edge. Tunnelling or a crossing off the line can make a real activation energy far lower, and a repulsive centre's field adds to it. Marcus's is (released − λ)²/4λ, for the mean relaxation energy λ, where the two are within twofold. A capture is inverted if it releases more than the final charge's relaxation energy. Light's energies are vertical ones, between the level and that band's edge. They're given where they lie in the gap and both charges keep the carrier on the defect, and don't show that it glows. A width is at half height, for a Gaussian. It takes one vibration along the line for all those in the cell, and so is narrower than they would give wherever soft and stiff ones both take part. A cross-section is for direct capture by many phonons alone, into one final structure, and is the coefficient over √(3kT/m), with the density-of-states mass. It leaves out capture through excited or hydrogen-like states, other vibrations, Auger capture and light, so a real one can be far larger. The carrier is taken to be in its band, though many oxides trap holes by themselves. A host's atom between the sites, with an empty site beside it, has sometimes just swung aside by about 1 Å, with its bonds whole. A small v is a vacancy.", "notes_with_values_in_HSE06_unless_they_name_another_method": ["Some of these results are doubtful; see the notes after them."], "band_gap_eV": {"HSE06": 5.29, "DD-r²SCAN": 5.59, "HISS": 6.02, "r²SCAN": 4.36}, "level_above_valence_band_eV": {"HSE06": 3.25, "DD-r²SCAN": 3.38, "HISS": 3.59, "r²SCAN": 2.79}, "distance_between_the_minima_u½Å": {"HSE06": 1.27, "DD-r²SCAN": 1.32, "HISS": 1.47, "r²SCAN": 1.08}, "longest_move_of_an_atom_Å": {"HSE06": 0.1, "DD-r²SCAN": 0.11, "HISS": 0.12, "r²SCAN": 0.08}, "states": [{"charge": -1, "net_spin_μB": 1, "structure_in_HSE06": "One Sn lies 0.34 Å from a 4-fold site of C, with 8 C at 1.98 to 2.50 Å. One C lies 0.88 Å from a 4-fold site of C, with 3 C at 1.31 to 1.38 Å. One C lies 0.88 Å from a 4-fold site of C, with 3 C at 1.31 to 1.38 Å. A 4-fold site of C is empty, 1.20 Å from the Sn, 1.45 Å from the C and 1.45 Å from the C. Of the host's other atoms, these have drawn apart: C–C from 1.54 to 2.35 Å and C–C from 1.54 to 2.35 Å.", "relaxation_energy_eV": {"HSE06": 0.19, "DD-r²SCAN": 0.21, "HISS": 0.29, "r²SCAN": 0.13}, "phonon_energy_meV": {"HSE06": 35, "DD-r²SCAN": 36, "HISS": 37, "r²SCAN": 34}, "Huang_Rhys_factor": {"HSE06": 5.4, "DD-r²SCAN": 6.0, "HISS": 7.8, "r²SCAN": 3.8}}, {"charge": -2, "net_spin_μB": 0, "structure_in_HSE06": "One Sn lies 0.43 Å from a 4-fold site of C, with 8 C at 1.99 to 2.46 Å. One C lies 0.89 Å from a 4-fold site of C, with 3 C at 1.29 to 1.37 Å. One C lies 0.89 Å from a 4-fold site of C, with 3 C at 1.29 to 1.37 Å. Of the host's other atoms, these have drawn apart: C–C from 1.54 to 2.35 Å and C–C from 1.54 to 2.35 Å.", "relaxation_energy_eV": {"HSE06": 0.31, "DD-r²SCAN": 0.35, "HISS": 0.41, "r²SCAN": 0.24}, "phonon_energy_meV": {"HSE06": 42, "DD-r²SCAN": 42, "HISS": 41, "r²SCAN": 43}, "Huang_Rhys_factor": {"HSE06": 7.5, "DD-r²SCAN": 8.2, "HISS": 9.8, "r²SCAN": 5.7}}], "electron_capture": {"reaction": "Sn_C–C_i(-1) + e⁻ → Sn_C–C_i(-2)", "centre": "repulsive", "energy_released_eV": {"HSE06": 2.05, "DD-r²SCAN": 2.2, "HISS": 2.43, "r²SCAN": 1.57}, "barrier_on_the_curves_eV": {"HSE06": "over 2.5", "DD-r²SCAN": "over 2.5", "HISS": "over 2.5"}, "Marcus's_barrier_eV": {"HSE06": "over 2.5", "DD-r²SCAN": "over 2.5", "HISS": "over 2.5", "r²SCAN": "over 2.5"}, "emitted_light_eV": {"HSE06": 1.73, "DD-r²SCAN": 1.86, "HISS": 2.02, "r²SCAN": 1.32}, "its_width_at_0_K_eV": {"HSE06": 0.28, "DD-r²SCAN": 0.29, "HISS": 0.3, "r²SCAN": 0.26}, "absorbed_light_that_frees_the_carrier_eV": {"HSE06": 2.23, "DD-r²SCAN": 2.42, "HISS": 2.71, "r²SCAN": 1.7}, "doubts_on_the_cross_section": "In HSE06 the capture releases over three times its relaxation energy, where one vibration gives far too little, and other routes usually take over.", "direct_multiphonon_cross_section_at_300_K_cm²": {"HSE06": "under 1e-24", "DD-r²SCAN": "under 1e-24", "HISS": "under 1e-24", "r²SCAN": "under 1e-24"}, "in_HSE06": {"coupling_eV_per_u½Å": 0.024, "coupling_taken_at": "Sn_C–C_i(-2)", "Sommerfeld_factor_at_300_K": 0.00065}}, "hole_capture": {"reaction": "Sn_C–C_i(-2) + h⁺ → Sn_C–C_i(-1)", "centre": "attractive", "energy_released_eV": {"HSE06": 3.25, "DD-r²SCAN": 3.38, "HISS": 3.59, "r²SCAN": 2.79}, "barrier_on_the_curves_eV": {"HSE06": "not found, as the level stops moving", "DD-r²SCAN": "not found, as the level stops moving", "HISS": "not found, as the level stops moving", "r²SCAN": "not found, as the level stops moving"}, "Marcus's_barrier_eV": {"HSE06": "over 2.5", "DD-r²SCAN": "over 2.5", "HISS": "over 2.5", "r²SCAN": "over 2.5"}, "emitted_light_eV": {"HSE06": 3.06, "DD-r²SCAN": 3.17, "HISS": 3.3, "r²SCAN": 2.66}, "its_width_at_0_K_eV": {"HSE06": 0.13, "DD-r²SCAN": 0.14, "HISS": 0.16, "r²SCAN": 0.09}, "absorbed_light_that_frees_the_carrier_eV": {"HSE06": 3.56, "DD-r²SCAN": 3.73, "HISS": 4.0, "r²SCAN": 3.03}, "no_cross_section": "The curves give none."}, "agreement_between_methods": {"the_level_lies": {"in the gap's upper half": "HSE06, DD-r²SCAN, HISS and r²SCAN"}, "the_electron's_capture_is": {"inverted": "HSE06, DD-r²SCAN, HISS and r²SCAN"}, "the_hole's_capture_is": {"inverted": "HSE06, DD-r²SCAN, HISS and r²SCAN"}, "range_of_λ_among_the_hybrids_as_percent_of_its_mean": 33}, "atoms_in_HSE06": {"orbital_that_takes_the_carrier": "By Löwdin's projections at x = 0.5 and one k-point, which can make like atoms differ, it has 43% on C7 (mostly p), 9% on C10 (mostly p) and 5% on C1 (mostly p), and 5% on the half of the atoms that is furthest from the defect.", "bonds_and_near_distances_that_change_most_Å_from_-1_to_-2": ["C7–Sn1 2.428 → 2.258", "C10–Sn1 1.978 → 2.040", "C2–Sn1 2.499 → 2.464", "C1–Sn1 2.499 → 2.464", "C11–C7 1.539 → 1.566", "C13–C12 1.540 → 1.521"], "columns": "atom | place at x = 0, in Å from the defect's middle | move to x = 1, in Å | moments at x = 0 and 1, in μB", "nearest_atoms": ["C1 | -0.84 -0.75 -0.08 | 0.03 -0.07 -0.02 | 0.07 0.00", "C2 | 0.08 -0.75 0.84 | 0.02 -0.07 -0.03 | 0.07 0.00", "Sn1 | 0.73 1.09 -0.73 | -0.07 0.00 0.07 | 0.04 0.00", "C3 | 1.33 -0.28 0.68 | 0.01 -0.03 0.00 | 0.02 0.00", "C4 | -0.68 -0.28 -1.33 | 0.00 -0.03 -0.01 | 0.02 0.00", "C5 | -0.22 -1.56 1.91 | 0.00 -0.01 0.00 | 0.01 0.00", "C6 | -1.91 -1.56 0.22 | 0.00 -0.01 0.00 | 0.01 0.00", "C7 | -0.97 1.40 0.97 | 0.05 0.03 -0.05 | 0.39 0.00", "C8 | -0.14 2.35 -1.97 | 0.00 0.00 0.00 | 0.01 0.00", "C9 | 1.97 2.35 0.14 | 0.00 0.00 0.00 | 0.01 0.00", "C10 | 2.00 0.25 -2.00 | -0.02 0.01 0.02 | 0.04 0.00", "C11 | -1.81 0.42 1.81 | 0.04 0.01 -0.04 | 0.01 0.00", "C12 | 0.03 2.20 1.77 | -0.01 0.03 0.00 | 0.03 0.00", "C13 | -0.86 3.09 2.66 | 0.01 0.01 0.00 | 0.03 0.00"]}, "curves_in_HSE06": {"columns": "x | Q in u½Å | the cell's energy in eV above its own minimum, of Sn_C–C_i(-1) | of Sn_C–C_i(-2). Brackets mark a point that the curve leaves out, as one charge's electrons are changing their state there or before it, and a dash one that wasn't obtained.", "points": ["-3.03 | -3.85 | 2.606 | 4.609", "-2.26 | -2.87 | 1.407 | 3.053", "-1.51 | -1.92 | 0.613 | 1.856", "-0.79 | -1.01 | 0.161 | 0.969", "0.00 | 0.00 | 0.000 | 0.314", "0.25 | 0.32 | 0.014 | 0.179", "0.50 | 0.64 | 0.054 | 0.081", "0.75 | 0.95 | 0.114 | 0.021", "1.00 | 1.27 | 0.188 | 0.000", "1.65 | 2.10 | 0.422 | 0.152", "2.29 | 2.90 | (0.827) | 0.625", "2.88 | 3.66 | (1.530) | 1.432", "3.46 | 4.39 | – | 2.640"]}, "host_crystal": {"primitive_cell_Å": ["0.0000 1.7799 -1.7799", "-1.7799 -1.7799 0.0000", "0.0000 1.7799 1.7799"], "supercell_matrix": [[-3, 0, 3], [-3, 0, -3], [-3, -6, -3]], "nearest_image_Å": 10.7, "means_over_directions_in_r²SCAN": {"optical_permittivity": 5.78, "static_permittivity": 5.78}, "masses_of_one_band_and_valley_in_HSE06": {"electron": {"density_of_states": 0.48, "harmonic_mean": 0.37}, "hole": {"density_of_states": 0.61, "harmonic_mean": 0.33}}}, "notes_on_the_results": {"notes_with_values_in_HSE06_unless_they_name_another_method": ["In HSE06, DD-r²SCAN, HISS and r²SCAN the level stops moving along the line before it reaches the valence band. An excited state, which an extended curve may follow, or other motions could still take it there, so this doesn't show that holes are captured slowly."]}, "run_times": ["HSE06 relaxation and search for lower electronic states in our DFT code, 3 runs (217 atoms): 21 to 27 s each on one H100.", "HSE06 in our DFT code: both charges' relaxations, the points of both curves, and the searches for lower electronic states (217 atoms): 159 s on one H100.", "HSE06 relaxation of the perfect supercell, and band edges in the primitive cell, in our DFT code (216 atoms): 9 s on one H200.", "HSE06 electron–phonon couplings with the band edges in our DFT code (217 atoms): 97 s on one H100.", "DD-r²SCAN in our DFT code: both charges' relaxations, the points of both curves, and the searches for lower electronic states (217 atoms): 179 s on one H100.", "DD-r²SCAN relaxation of the perfect supercell, and band edges in the primitive cell, in our DFT code (216 atoms): 15 s on one H200.", "HISS in our DFT code: both charges' relaxations, the points of both curves, and the searches for lower electronic states (217 atoms): 188 s on one H100.", "HISS relaxation of the perfect supercell, and band edges in the primitive cell, in our DFT code (216 atoms): 27 s on one H200.", "r²SCAN in our DFT code: both charges' relaxations, the points of both curves, and the searches for lower electronic states (217 atoms): 1,228 s on 32 vCPUs (AMD EPYC 9755).", "r²SCAN relaxation of the perfect supercell, and band edges in the primitive cell, in our DFT code (216 atoms): 27 s on 32 vCPUs (Intel Xeon)."]}